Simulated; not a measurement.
{"formula": "ScCo6Ge6", "space_group": "P-62m", "property": "magnetic ground state among collinear orders", "method": {"name": "r²SCAN", "program": "dft", "known_error": "On metals of V to Ni other than oxides and halides in our tests, it told rightly whether a magnet has a net moment or is an antiferromagnet in 82 of 96, made strong magnets' net moments 14% too large on average, and gave moments to 13 of 22 that have no magnetic order. Its competing phases and elements may have used any of our builds. Put on one zero, their energies agreed within 0.13 meV per atom in nine of ten, but about one magnetic run in fifty ended in another state."}, "notes": ["The moments are spins alone, and a site's is that within a sphere whose radius is about 0.4 of its atom's shortest bond.", "r²SCAN puts the magnetic metals Cr, Fe and Co too low in energy beside many of their compounds, so one that has been made can seem unstable, most of all where that element is among its competing phases.", "Plain r²SCAN's moments in the antiferromagnetic metals that we tested were about right where the measured ones are large, but 1 to 2 μB too high where those are about 2 μB or less. Plain r²SCAN also gives moments, small or large, to many metals that have no magnetic order."], "caution": "Some of these results are doubtful; see the notes after them.", "values": {"magnetic_order": "antiferromagnetic", "kind_of_order_is_decided_in_this_method": true, "net_moment_μB_per_formula_unit": 0.0, "site_moments_μB": {"Co": [0.34, -0.34, 0.06, -0.06]}, "list_of_orders": [{"order": "spins opposed in 2/3 of the Co–Co pairs at 2.52 Å, all at 3.87 Å, all at 3.89 Å, 1/3 at 4.36 Å and 1/3 at 4.62 Å (0.6 μB on Co)", "energy_meV_per_magnetic_atom": -142}, {"order": "spins opposed in 2/3 of the Co–Co pairs at 2.52 Å, all at 3.87 Å, all at 3.89 Å, 2/3 at 4.36 Å and 1/3 at 4.62 Å (0.5 to 0.7 μB on Co)", "energy_meV_per_magnetic_atom": -140}, {"order": "spins opposed in all of the Co–Co pairs at 2.52 Å, all at 3.87 Å, all at 3.89 Å, all at 4.36 Å and none at 4.62 Å (0.6 μB on only 2/3 of the Co)", "energy_meV_per_magnetic_atom": -136}, {"order": "no moments", "energy_meV_per_magnetic_atom": -127}, {"order": "parallel spins (1.1 μB on Co)", "energy_meV_per_magnetic_atom": 0}]}, "structure": {"cell": {"a": 5.004, "c": 7.693}, "sites": [["Sc", "1a", 0, 0, 0], ["Co", "6i", 0.4746, 0, 0.2495], ["Ge", "2c", "1/3", "2/3", 0], ["Ge", "2d", "1/3", "2/3", 0.5], ["Ge", "2e", 0, 0, 0.3407]], "relaxed_in": "r²SCAN", "starting_structure": "a calculated one from the Materials Project"}, "ground_state": {"method": "r²SCAN", "program": "dft", "energy_above_hull_meV_per_atom": 31}, "notes_on_the_results": {"notes": ["By their coarse meshes of k-points, the list's energies can be several meV off.", "The crystal's relaxation began in space group P6/mmm with 13 atoms in the primitive cell, and didn't keep that symmetry.", "Spins are opposed in all of the Co–Co pairs at 3.84 Å and in all at 3.86 Å. The spins form alternating (102) layers, 2.9 Å apart. DFT often gives a metal weak moments that the real one lacks, so this one's may not be real.", "This is the lowest state found from 17 collinear starts. The list's distances and energies, per magnetic atom, are from rougher runs with fewer k-points, on the structure relaxed from parallel spins. The order that ends lowest has all at 3.87 Å and all at 3.89 Å opposed. With the two compared states relaxed and with the full k-points, this state lies 183 meV per magnetic atom below parallel spins. The list leaves out further states, from −72 up. The atoms that count as magnetic here are 1/3 of the Co."]}}